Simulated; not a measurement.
{"formula": "C22H16CoN14S2", "space_group": "P-1", "property": "band gap and magnetic moments under pressure", "method": {"name": "r²SCAN+rVV10, from cells of slightly less and more volume with the shape and atoms relaxed, at 0 K", "program": "dft", "known_error": "In our tests of r²SCAN on nine mostly stiff crystals without moments, the gap's dE/d ln V was on average 1.0 eV from the measured one and its dE/dP 7 meV per GPa, though a soft crystal's error per GPa can be many times that, and those tests say nothing of a magnet's slopes."}, "notes": ["Its molecules, chains or layers are only weakly bound to one another, so the modulus, and any slope per GPa, is rough.", "The remaining notes are on the crystal's structure and ground state.", "Without a U, the gap in r²SCAN+rVV10 of a compound with moments on an open d shell can be several times too narrow.", "r²SCAN+rVV10 can choose the wrong magnetic order, or give one to a crystal that really has none."], "caution": "Some of these results are doubtful; see the notes after them.", "values": {"gap_slope_with_pressure_meV_per_GPa": -26.0, "gap_slope_with_log_volume_eV": 0.38, "least_direct_gap_slope_with_log_volume_eV": 0.37, "log_moment_slope_with_log_volume": -0.01, "hydrostatic_bulk_modulus_GPa": 14.7}, "structure": {"cell": {"a": 6.929, "b": 9.441, "c": 9.761, "alpha": 90.39, "beta": 76.61, "gamma": 67.24}, "sites": [["Co", "1a", 0, 0, 0], ["C", "2i", 0.1004, 0.2203, 0.7786], ["C", "2i", 0.1223, 0.5882, 0.6772], ["C", "2i", 0.1661, 0.6679, 0.5631], ["C", "2i", 0.1953, 0.3649, 0.897], ["C", "2i", 0.1842, 0.4294, 0.6527], ["C", "2i", 0.2094, 0.9897, 0.2621], ["C", "2i", 0.2724, 0.5912, 0.4284], ["C", "2i", 0.2808, 0.3508, 0.5178], ["C", "2i", 0.3266, 0.4332, 0.4069], ["C", "2i", 0.3975, 0.7924, 0.7609], ["C", "2i", 0.4553, 0.4162, 0.1454], ["N", "2i", 0.102, 0.1727, 0.9046], ["N", "2i", 0.1132, 0.0093, 0.1746], ["N", "2i", 0.1637, 0.2639, 0.9798], ["N", "2i", 0.155, 0.3443, 0.7696], ["N", "2i", 0.2981, 0.8146, 0.8956], ["N", "2i", 0.3919, 0.6826, 0.9558], ["N", "2i", 0.4447, 0.3531, 0.2709], ["H", "2i", 0.0384, 0.6493, 0.7824], ["H", "2i", 0.0602, 0.1713, 0.6946], ["H", "2i", 0.1198, 0.7913, 0.5789], ["H", "2i", 0.2473, 0.4536, 0.9218], ["H", "2i", 0.3173, 0.6543, 0.3431], ["H", "2i", 0.3217, 0.2281, 0.4996], ["H", "2i", 0.3592, 0.8741, 0.6846], ["H", "2i", 0.3532, 0.5328, 0.1324], ["S", "2i", 0.3362, 0.9631, 0.387]], "relaxed_in": "r²SCAN+rVV10", "starting_structure": "a measured one from the Crystallography Open Database"}, "ground_state": {"method": "r²SCAN+rVV10", "program": "dft", "energy_above_hull_meV_per_atom": 266, "band_gap_eV": 1.42, "magnetic_order": "ferromagnetic", "kind_of_order_is_decided_in_this_method": false}, "notes_on_the_results": {"notes": ["With 2% less and more volume (steps of 0.02 in ln V), and the shape and atoms relaxed, in the same magnetic order, the pressure changes by +0.32 and −0.27 GPa, which is a bulk modulus of 14.7 GPa. Each 1% of volume changes a by 0.83%, b by 0.19% and c by −0.04%, and the angles too.", "The r²SCAN+rVV10 gap changes by −8 meV when squeezed and by +7 meV when stretched, so dE/d ln V is 0.38 eV and dE/dP is −26.0 meV per GPa.", "The least direct gap changes by −8 meV when squeezed and by +7 meV when stretched, so its dE/d ln V is 0.37 eV and its dE/dP is −24.8 meV per GPa.", "The integral of the spin density's size, which is 0.06 μB per atom, changes by +0.03% when squeezed and by −0.02% when stretched, so d ln m/d ln V is −0.01. The net moment doesn't change.", "A slope of under 1 eV in the volume is within the method's error, so even its sign is unsure.", "The remaining notes are on the crystal's structure and ground state.", "Its volume ends 5% smaller than in the measured structure from which it began. The calculation leaves out thermal and zero-point expansion.", "The magnetic order is undecided, since the lowest states are too close to rank with confidence.", "The gap depends on the order: in r²SCAN+rVV10 and on the same k-points, another state, with opposed spins and no net moment, has a gap that is 0.05 eV wider.", "With one of its ions in another spin state, the crystal lies about as low, and the real one may be in that state. With one of its ions in another spin state, the crystal lies lower than in the state to which the values belong."]}, "run_times": {"this_property": ["r²SCAN+rVV10 relaxation in a fixed cell, 9 runs (55 atoms, 84 k-points, spin-polarised): from 63 s (1 step) to 4.6 min (8 steps) on 16 vCPUs (AMD EPYC), summing to 30 min.", "r²SCAN+rVV10 single point with band energies, 3 runs (55 atoms, 84 k-points, spin-polarised): from 74 s (bands at 67 k-points) to 83 s (bands at 82 k-points) on 16 vCPUs (AMD EPYC), summing to 4.0 min.", "Together these used 9.0 vCPU-hours."]}}